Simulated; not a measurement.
{"formula": "C6H10Cl2N2O", "space_group": "P-1", "property": "effective masses", "method": {"name": "r²SCAN+rVV10 without spin–orbit coupling or phonons, as the bare bands' conductivity masses, averaged over each edge's carriers at 300 K", "program": "The DFT code and BoltzTraP2 26.3.1", "known_error": "We have no test on crystals of molecules or on bands as narrow as its electrons', whose masses depend strongly on the functional, and whose real carriers often hop as small polarons."}, "notes": ["A carrier's mass is the harmonic mean over directions.", "The distance to the next band is the least at one k-point, among the states within 0.1 eV of the edge.", "Values are capped at 50 mₑ. A heavier mass is only rough, and the interpolation's noise can make it far too light.", "Coordinates of k are in the reciprocal axes of the conventional cell.", "The remaining notes are on the crystal's structure and ground state.", "In a crystal of molecules, the gap in r²SCAN+rVV10 was typically 35 to 45% narrower than by G₀W₀ in our tests."], "structure": {"cell": {"a": 4.825, "b": 7.841, "c": 11.904, "alpha": 71.62, "beta": 79.31, "gamma": 73.58}, "sites": [["C", "2i", 0.0117, 0.338, 0.2542], ["C", "2i", 0.0453, 0.4795, 0.1506], ["C", "2i", 0.1787, 0.3631, 0.8772], ["C", "2i", 0.2519, 0.6431, 0.6737], ["C", "2i", 0.4341, 0.3459, 0.8014], ["C", "2i", 0.4755, 0.4859, 0.6992], ["H", "2i", 0.1516, 0.2534, 0.9578], ["H", "2i", 0.1412, 0.808, 0.5082], ["H", "2i", 0.1653, 0.8301, 0.233], ["H", "2i", 0.2463, 0.4654, 0.0921], ["H", "2i", 0.2312, 0.9212, 0.5906], ["H", "2i", 0.2697, 0.8437, 0.087], ["H", "2i", 0.3229, 0.5268, 0.3592], ["H", "2i", 0.387, 0.1764, 0.2281], ["H", "2i", 0.4306, 0.937, 0.1558], ["H", "2i", 0.4914, 0.7788, 0.5251], ["O", "2i", 0.2189, 0.1823, 0.2906], ["N", "2i", 0.2824, 0.7961, 0.5691], ["N", "2i", 0.3408, 0.825, 0.1685], ["Cl", "2i", 0.1379, 0.2041, 0.5983], ["Cl", "2i", 0.2917, 0.8727, 0.8997]], "relaxed_in": "r²SCAN+rVV10", "starting_structure": "a measured one from the Crystallography Open Database"}, "values": {"electron_mass_mₑ": 4.0, "electron_masses_by_direction_mₑ": {"along a": 1.4, "at 18° from b": 32, "at 8° from the normal to the ab plane": "over 50"}, "electron_density_of_states_mass_mₑ": 6.1, "effective_density_of_conduction_states_at_300_K_per_cm3": 3.8e+20, "conduction_bottom_at": "zone-boundary point k = (0.5, 0.5, 0.5)", "distance_to_the_next_conduction_band_eV": 0.18, "hole_mass_mₑ": 2.8, "hole_masses_by_direction_mₑ": {"at 7° from a": 1.6, "at 19° from [1−10]": 3.4, "at 13° from the normal to the ab plane": 6.8}, "hole_density_of_states_mass_mₑ": 2.8, "effective_density_of_valence_states_at_300_K_per_cm3": 1.2e+20, "valence_top_at": "zone-boundary point k = (0.5, 0, 0.5)", "distance_to_the_next_valence_band_eV": 0.0}, "ground_state": {"method": "r²SCAN+rVV10", "program": "dft", "energy_above_hull_meV_per_atom": 164, "magnetic_order": "none"}, "notes_on_the_results": {"notes": ["Electrons, whose edge lies at the zone-boundary point k = (0.5, 0.5, 0.5): 1.41 mₑ along a, 32.3 at 18° from b and 95 at 8° from the normal to the ab plane, with a harmonic mean of 3.99. Their density-of-states mass, with all bands and valleys, is 6.09 mₑ. At the edge's own wavevector, the next band lies 0.27 eV higher. Among the states within 0.1 eV of the edge, that vertical distance falls to about 0.18 eV."]}, "run_times": {"this_property": ["r²SCAN+rVV10 single point with band energies, 6 runs (42 atoms, 24 k-points): from 6 s (bands at 1 k-point) to 31 s (bands at 320 k-points) on 16 vCPUs, summing to 1.7 min.", "BoltzTraP2, band interpolation and Boltzmann transport (42 atoms, 4 bands, 272 irreducible k-points): 6 s on 4 vCPUs (Intel Xeon).", "Together these used 28 vCPU-minutes."]}}